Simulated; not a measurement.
{"formula": "Ag2NiRhF8", "space_group": "P2/m", "property": "orbital make-up of the electronic states", "method": {"name": "r²SCAN+U (U = 2.4 eV on Ni), with Löwdin's projections of the states", "program": "our DFT code", "known_error": "In our tests on eleven compounds of Cr to Ni, VASP's U, which acts on other orbitals than our DFT code's, gave the d states 1 to 9 points more of the valence edge, in one made the lowest empty state another band's, and moved the d states' centre up by up to 0.4 eV and the anion's p down by up to 0.6 in the five where those were compared, while another choice of orbitals often changes a share by 10 to 60% of itself."}, "notes": ["Our DFT code projects the states on free atoms' orbitals, made orthogonal by Löwdin's method, and our own script averages over energy, so counts and shares are approximate.", "A shell's centre is the mean energy of the middle 80% of its filled states, over all its element's atoms, and its marks are the means around their 10% and 90% points. Its count includes its share of the bonds, so a formally empty shell has one too.", "What a shell has below the lowest energy that is counted, as in the 2s bands of N, O and F, is left out, so its count can be short.", "Energies are from the Fermi level, and states are counted down to −12 eV. A shell may have gaps between its marks, so its centre is a mean and needn't be a level. Weight in a distant band can pull a mark far out, and the centre too.", "The U lowers the filled states of the shell that it acts on and raises the empty ones, so these figures depend on its size.", "Densities of states are of both spins, and are converged to about 5%, except beside narrow peaks and in dips. Those at the Fermi level are averaged over about 0.1 eV, so beside a steep edge they take in its tail.", "The rest of the states lies in shells that aren't named, such as most elements' outer s, or in no orbital, as between the atoms. Most metals' empty p shells aren't projected on, so their neighbours' counts and shares take in part of that weight.", "The remaining notes are on the crystal's structure and ground state.", "r²SCAN+U can choose the wrong magnetic order, or give one to a crystal that really has none."], "caution": "The crystal's structure or ground state is in some doubt; see the notes after the results.", "values": {"filled_shells": {"Ag 4d": {"electrons_per_atom": 9.7, "centre_eV": -1.82, "lower_mark_eV": -4.3, "upper_mark_eV": -0.7}, "Ni 3d": {"electrons_per_atom": 8.1, "centre_eV": -3.13, "lower_mark_eV": -6.1, "upper_mark_eV": -1.7}, "Rh 4d": {"electrons_per_atom": 7.0, "centre_eV": -2.36, "lower_mark_eV": -6.6, "upper_mark_eV": -0.4}, "F 2p": {"electrons_per_atom": 5.6, "centre_eV": -4.57, "lower_mark_eV": -6.4, "upper_mark_eV": -2.1}}, "states_at_the_fermi_level_per_eV_per_atom": 0.19, "mean_states_per_eV_per_atom_in_ranges_from_the_fermi_level": {"−1.5 to 0 eV": 0.84, "−0.3 to 0 eV": 0.32, "0 to 0.3 eV": 0.27, "0 to 1.5 eV": 0.055}, "shares_at_the_fermi_level_percent": {"Ag 4d": 50, "F 2p": 31, "Rh 4d": 14, "Ni 3d": 4, "the rest": 2}, "states_at_the_fermi_level_per_eV_per_atom_of_its_element": {"Ag 4d": 0.56, "Ni 3d": 0.087, "Rh 4d": 0.31, "F 2p": 0.087}}, "structure": {"cell": {"a": 5.046, "b": 6.337, "c": 5.2, "beta": 93.19}, "sites": [["Ag", "2i", 0, 0.2412, 0], ["Ni", "1g", 0.5, 0, 0.5], ["Rh", "1h", 0.5, 0.5, 0.5], ["F", "2m", 0.2605, 0, 0.1993], ["F", "2n", 0.25, 0.5, 0.1967], ["F", "4o", 0.3049, 0.2586, 0.6419]], "relaxed_in": "r²SCAN+U (U = 2.4 eV on Ni)", "starting_structure": "a calculated one from the Alexandria database"}, "ground_state": {"method": "r²SCAN+U", "program": "our DFT code", "energy_above_hull_meV_per_atom": 40, "magnetic_order": "ferromagnetic", "kind_of_order_is_decided_in_this_method": false}, "notes_on_the_results": {"notes": ["Within 1.5 eV of the Fermi level the density of states, per eV and atom and averaged over about 0.1 eV, is highest (1.31) at −0.45 eV. It stays above half of that from −1.23 to −0.28 eV. Within 1.5 eV of the Fermi level it is lowest (0.000) at +1.10 eV.", "The remaining notes are on the crystal's structure and ground state.", "The magnetic order is undecided, since the lowest states are too close to rank with confidence.", "The electrons with a U may settle in several states, and this is the lowest that a search found in this cell.", "The crystal comes out as a metal with its U, which suits insulators: a U favours moments, and an order of charges or orbitals that would open a gap can be missed."]}, "run_times": {"this_property": ["Our DFT code, r²SCAN+U single point with density of states (12 atoms, 294 k-points, 1,859-point k-mesh for the density of states, spin-polarised): 80 s on 16 vCPUs (AMD EPYC)."]}}